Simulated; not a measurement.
{"formula": "Ca4GaAl3", "space_group": "Pmm2", "property": "plasma frequency and Fermi velocity", "method": {"name": "r²SCAN", "program": "The DFT code and BoltzTraP2 26.3.1", "known_error": "In our tests on 28 metals, its plasma frequencies missed the measured ones by 13% in the median and were mostly too high, most of all in the magnets Fe and FeSn, at 1.7 and 2.6 times the measured."}, "notes": ["BoltzTraP2 interpolated the bands from 441 irreducible k-points. The sums over the Fermi surface are at 300 K, without spin–orbit coupling. The plasma frequency is Drude's, unscreened. All electrons are taken to have one mean free path λ, which isn't calculated. Correlations that make electrons heavier are left out."], "structure": {"cell": {"a": 4.107, "b": 4.475, "c": 11.789}, "sites": [["Ca", "1a", 0, 0, 0], ["Ca", "1b", 0, 0.5, 0.3038], ["Ca", "1c", 0.5, 0, 0.5079], ["Ca", "1d", 0.5, 0.5, 0.7997], ["Ga", "1a", 0, 0, 0.7193], ["Al", "1b", 0, 0.5, 0.5917], ["Al", "1c", 0.5, 0, 0.2157], ["Al", "1d", 0.5, 0.5, 0.0886]], "relaxed_in": "r²SCAN", "starting_structure": "a calculated one from the Alexandria database"}, "values": {"plasma_frequency_eV": 4.1, "rms_fermi_velocity_1e5_m_per_s": 6.22, "resistivity_times_mean_free_path_1e-16_ohm_m2": 19.5, "lowest_plasma_frequency_eV": 2.17, "highest_plasma_frequency_eV": 6.12, "resistivity_times_mean_free_path_along_best_axis_1e-16_ohm_m2": 9.77, "resistivity_times_mean_free_path_along_worst_axis_1e-16_ohm_m2": 46.1}, "ground_state": {"method": "r²SCAN", "program": "dft", "energy_above_hull_meV_per_atom": 36, "magnetic_order": "none"}, "notes_on_the_results": {"notes": ["The plasma frequency is 6.12 eV along a, 2.86 along b and 2.17 along c, with a root mean square of 4.10. On their own k-mesh, these sums have 0.45 states per eV and atom at the Fermi level.", "The resistivity times λ is 9.77 × 10⁻¹⁶ Ω m² along a, 33.9 along b and 46.1 along c, with a harmonic mean of 19.5."]}, "run_times": {"this_property": ["r²SCAN single point with band energies (8 atoms, 200 k-points, bands at 72 k-points): 23 s on 4 vCPUs (AMD EPYC).", "r²SCAN single point with band energies, 4 runs (8 atoms, 200 k-points): from 11 s (bands at 180 k-points) to 19 s (bands at 320 k-points) on 16 vCPUs (AMD EPYC), summing to 65 s.", "BoltzTraP2, band interpolation and Boltzmann transport, 3 runs (8 atoms, 6 bands): from 4 s (72 irreducible k-points) to 5 s (441 irreducible k-points) on 4 vCPUs (AMD EPYC), summing to 14 s.", "Together these used 20 vCPU-minutes."]}}